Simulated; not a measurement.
{"formula": "Rb2CaH4", "space_group": "I4/mmm", "property": "relaxed structure and formation energy", "method": {"name": "r²SCAN", "program": "our DFT code", "known_error": "On compounds other than oxides and halides in our tests, it missed measured formation enthalpies by 0.06 eV per atom and volumes by 1.6% on average. Its competing phases and elements may have used any of our builds. Put on one zero, their energies agreed within 0.13 meV per atom in nine of ten, but about one magnetic run in fifty ended in another state."}, "notes": ["A learned potential took the relaxation's first steps, and DFT finished it. No distortion of lower symmetry was looked for, except any that an order of spins or orbitals brings, so the crystal may be unstable against one.", "The hull is built from a list of measured and predicted phases of these elements, in the same method. Most of those were relaxed by a learned potential and then loosely by DFT, which in a few left the potential's cell as it was.", "The formation energy leaves out zero-point energy, which matters with so much hydrogen.", "A label such as H1 counts that element's sites, in the structure's order.", "The formation energy is relative to bcc Rb, fcc Ca and H₂ molecules.", "Our list of phases has no other structure of this formula, so none was compared.", "The gap in r²SCAN is typically 20 to 30% too narrow, by our tests."], "values": {"formation_energy_eV_per_atom": -0.431, "energy_above_hull_meV_per_atom": 4, "cohesive_energy_eV_per_atom": 2.28, "band_gap_eV": 3.77, "gap_is_direct": true, "least_direct_gap_eV": 3.77, "density_g_per_cm3": 2.41, "volume_Å3_per_atom": 21.2, "magnetic_order": "none", "dimensions_of_bonding": 3, "is_polar": false, "nearest_neighbours_Å": {"Ca–H": 2.24, "Rb–H": 2.91}, "neighbours": {"Rb": "9 H (1 at 2.91, 4 at 3.13 and 4 at 3.17 Å)", "Ca": "6 H (4 at 2.24 and 2 at 2.30 Å) [CaH₆ octahedron]", "H1": "2 Ca at 2.24 Å (180° apart) and 4 Rb at 3.13 Å", "H2": "1 Ca at 2.30 Å and 5 Rb (1 at 2.91 and 4 at 3.17 Å)"}, "shortest_distances_of_other_pairs_Å": {"Rb–Ca": 3.85}, "lowest_mixture_of_other_formulas": [{"formula": "RbH", "space_group": "Fm-3m", "share_of_atoms": 0.571, "formation_energy_eV_per_atom": -0.257, "structure_is_from": "the Materials Project"}, {"formula": "CaH2", "space_group": "Pnma", "share_of_atoms": 0.429, "formation_energy_eV_per_atom": -0.673, "structure_is_from": "the Materials Project"}], "energy_above_that_mixture_meV_per_atom": 4}, "measured": ["Measured at an unlisted temperature: a = 4.498 Å and c = 14.829 Å (Journal of Alloys and Compounds 325, 13, 2001; COD 1525679). That crystal had deuterium in place of hydrogen. The relaxed volume is 1.1% smaller. In the measured cell, the relaxed fractional coordinates put every atom within 0.05 Å of its measured place.", "Measured: volume 21.43 Å³/atom (diffraction).", "Measured: volume 21.57 Å³/atom (diffraction)."], "structure": {"cell": {"a": 4.481, "c": 14.778}, "sites": [["Rb", "4e", 0, 0, 0.3524], ["Ca", "2a", 0, 0, 0], ["H", "4c", 0, 0.5, 0], ["H", "4e", 0, 0, 0.1558]], "relaxed_in": "r²SCAN", "before_relaxation": {"source": "a measured one, of the deuterated compound, from the Crystallography Open Database", "space_group": "I4/mmm", "cell": {"a": 4.498, "c": 14.829}, "sites": [["Rb", "4e", 0, 0, 0.3496], ["Ca", "2a", 0, 0, 0], ["H", "4c", 0, 0.5, 0], ["H", "4e", 0, 0, 0.1548]]}}, "repeats": [{"of": "relaxation and ground state", "report": ["VASP relaxed Rb₂CaH₄ again in r²SCAN, from our DFT code's structure but with its own starting spins, with VASP's own PAW files and energies of the elements. Our DFT code's values are in brackets.", "It has space group I4/mmm, with a = 4.481 Å (4.481 Å), c = 14.781 Å (14.778 Å).", "Formation energy: −0.434 eV per atom (−0.431).", "Volume: 21.20 Å³ per atom (21.20).", "Gap: 3.78 eV (3.77)."], "run_times": {"this_calculation": ["The learned potential PET-OMat, finite-difference Hessian to precondition DFT's relaxation (7 atoms): 11 s on 4 vCPUs (AMD EPYC)."]}}], "notes_on_the_results": {"notes": ["Through its 6 H, Ca shares corners with 4 Ca (Ca–H–Ca 180°). That count leaves out Rb.", "The relaxed crystal is itself among the listed phases, one from the Materials Project, and the Materials Project or the COD lists a sample in its space group.", "No moments survive from a start with parallel spins.", "The band gap is direct, at the zone-boundary point k = (0.5, 0, 0.5). The valence bands are as high at a point near k = (0.44, 0, 0), to within 0.01 eV. Here k is in the reciprocal axes of the conventional cell."]}, "run_times": {"relaxation_and_ground_state": ["Our DFT code, r²SCAN single point, 2 runs (7 atoms): 5 s (75 k-points, spin-polarised) and 6 s (243 k-points) on 4 vCPUs (AMD EPYC).", "Our DFT code, r²SCAN relaxation (7 atoms, 75 k-points, 4 steps): 6 s on 4 vCPUs (AMD EPYC).", "Our DFT code, r²SCAN single point with band energies, 2 runs (7 atoms, 75 k-points): 4 s (bands at 25 k-points) and 6 s (bands at 55 k-points) on 4 vCPUs (AMD EPYC).", "Together these used 1.8 vCPU-minutes."]}}